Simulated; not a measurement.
{"formula": "ScHfPd2", "space_group": "P4/mmm", "property": "electric field gradients and quadrupole couplings", "method": {"name": "r²SCAN", "program": "our DFT code", "known_error": "In our tests on 74 crystals, 83 quadrupole couplings of various elements lay typically 10% from the measured ones, and within 25% four times in five, though small ones can be far off."}, "notes": ["The gradients are for atoms at rest. Vzz is the tensor's principal value of largest size. A coupling is the size of eQVzz/h, for the isotope's tabulated quadrupole moment Q (Stone, IAEA, INDC(NDS)-0833, 2021).", "Spin–orbit coupling is left out, which can move the gradients at and beside Hf. In our tests it moved some heavy elements' by next to nothing, and Bi's in Bi₂Se₃ by over half.", "The gradient at Pd is what is left of large parts that cancel. In our repeats of gradients over 0.3 × 10²¹ V/m² that passed our other checks, our DFT code's and VASP's sizes differed by over a quarter at 3 of 36 sites of Pd and 12 of 55 of Pt."], "caution": "Some of these results are doubtful; see the notes after them.", "values": {"sites": {"Sc": {"Vzz_1e21_V_per_m2": 1.0, "asymmetry": 0.0, "Vzz_axis": "along c", "isotope": "45Sc", "quadrupole_coupling_size_MHz": 5.3, "highest_NQR_line_MHz": 1.14}, "Hf": {"Vzz_1e21_V_per_m2": -3.81, "asymmetry": 0.0, "isotope": "177Hf", "quadrupole_coupling_size_MHz": 310, "highest_NQR_line_MHz": 66.5}, "Pd": {"Vzz_1e21_V_per_m2": 1.74, "asymmetry": 0.9, "isotope": "105Pd", "quadrupole_coupling_size_MHz": 27.7, "highest_NQR_line_MHz": 7.46}}}, "structure": {"cell": {"a": 4.71, "c": 3.249}, "sites": [["Sc", "1a", 0, 0, 0], ["Hf", "1c", 0.5, 0.5, 0], ["Pd", "2e", 0, 0.5, 0.5]], "relaxed_in": "r²SCAN", "starting_structure": "a calculated one from the Alexandria database"}, "ground_state": {"method": "r²SCAN", "program": "our DFT code", "energy_above_hull_meV_per_atom": 45, "magnetic_order": "none"}, "notes_on_the_results": {"notes": ["At Hf and Pd, a coarser mesh of k-points may change the gradient by up to a quarter, or by 0.04 × 10²¹ V/m² where it is small.", "Where the asymmetry is near 1, Vzz's sign and axis say little."]}, "run_times": {"this_property": ["Our DFT code, r²SCAN single point with electric field gradients (4 atoms, 13,872 k-points): 22 s on 16 vCPUs (AMD EPYC).", "Our DFT code, r²SCAN single point with electric field gradients (4 atoms, 5,408 k-points): 30 s on 4 vCPUs (AMD EPYC).", "Together these used 7.9 vCPU-minutes."]}}